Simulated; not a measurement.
{"formula": "TiFeCo2Ir2Ga2", "space_group": "P-4m2", "property": "Mössbauer parameters", "of": {"nucleus": "193Ir"}, "method": {"name": "r²SCAN", "program": "dft", "known_error": "These runs use the DFT code's usual PAW data, as the ground state did."}, "notes": ["The hyperfine field rests on the calculated magnetic order, leaves out its orbital and dipolar parts, which can be as large, and isn't given as a value. It has hardly been tested at this nucleus, and may be several times off.", "Spin–orbit coupling is left out, which can move the gradients at and beside Ir. In our tests it moved some heavy elements' by next to nothing, and Bi's in Bi₂Se₃ by over half.", "The gradients are those of the magnetic state, whose order, uneven filling of the orbitals or slight distortion can give a site a gradient or an asymmetry that the structure's symmetry forbids.", "Where the asymmetry is near 1, the signs and Vzz's axis say little.", "The remaining notes are on the crystal's structure and ground state.", "r²SCAN puts the magnetic metals Cr, Fe and Co too low in energy beside many of their compounds, so one that has been made can seem unstable, most of all where that element is among its competing phases.", "r²SCAN can give a metal moments that are too large, or that the real one lacks, and can choose the wrong order."], "structure": {"cell": {"a": 4.215, "c": 5.927}, "sites": [["Ti", "1a", 0, 0, 0], ["Fe", "1c", 0.5, 0.5, 0.5], ["Co", "2g", 0, 0.5, 0.2618], ["Ir", "2g", 0, 0.5, 0.7491], ["Ga", "1b", 0.5, 0.5, 0], ["Ga", "1d", 0, 0, 0.5]], "relaxed_in": "r²SCAN", "starting_structure": "a calculated one from the Open Quantum Materials Database"}, "values": {"sites": {"Ir": {"isomer_shift_mm_per_s": 0.62, "quadrupole_splitting_mm_per_s": -0.72, "Vzz_1e21_V_per_m2": -4.15, "asymmetry": 0.9, "Vzz_axis": "at right angles to c", "contact_hyperfine_field_T": null}}}, "ground_state": {"method": "r²SCAN", "program": "dft", "energy_above_hull_meV_per_atom": 25, "magnetic_order": "ferromagnetic"}, "notes_on_the_results": {"notes": ["The parameters are for atoms at rest. Velocities are for the γ ray of 73 keV. The splitting has the sign of eQVzz, for the ground level's tabulated quadrupole moment Q of +751 mb (Stone, IAEA, INDC(NDS)-0833, 2021).", "At Ir the calculation gives a contact hyperfine field of +30.0 T, counted as positive along the crystal's net spin moment.", "By Löwdin's projections in the DFT code, Ir's d orbitals hold 8.12 electrons, and dxy + dx²−y² − (dxz + dyz)/2 − dz² is −0.03, with z along the axis of Vzz. These counts move charge from anions to cations, so they compare only between sites with like neighbours, and to about 0.03 electron. A positive imbalance makes Vzz more positive, but uneven p orbitals, which aren't counted, often outweigh it.", "The isomer shift is against Ir metal, from the density at the nucleus by a straight line that is fitted to the measured shifts of 7 sites. So few sites make the known error itself unsure, and five of them are complex ions, which we calculated in salts of our own choice."]}, "run_times": {"this_property": ["r²SCAN single point with electric field gradients (8 atoms, 3,872 k-points, spin-polarised): 2.0 min on 16 vCPUs (Intel Xeon).", "r²SCAN single point with electric field gradients on a coarser k-mesh as a check (8 atoms, 1,694 k-points, spin-polarised): 1.9 min on 4 vCPUs (Intel Xeon).", "r²SCAN single point (8 atoms, 864 k-points, spin-polarised): 1.8 min on 4 vCPUs (AMD EPYC).", "Together these used 47 vCPU-minutes."]}}